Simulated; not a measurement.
{"step": "Ti(N(CH3)2)2Cl* → Ti(N(CH3)2)2* + Cl*", "face": "Al₃Ti(110)", "about": "Part of a network of reactions for the thermal atomic layer deposition of Al3Ti on itself. The slab was cut from the crystal at rev-vdW-DF2's lattice (a = 3.833, c = 8.610 Å), and is 8.1 Å thick, with its lowest 57% of atoms held and Al outermost. In rev-vdW-DF2 it had the lowest surface energy of 23 endings of 9 low-index faces that aren't polar, each in its smallest cell, at chemical potentials midway between those of the film's equilibria with its two neighbouring solids. In rev-vdW-DF2's tests of this slab with Cl, CO and an adatom, a finer k-mesh than the energies' moved an energy of adsorption by up to 0.03 eV (1.9%), a wider cell (where the site was the same) by 0.007 eV (0.5%), and more held layers by 0.07 eV (4.5%), where the percentages are of those energies' mean size.", "method": "Plane-wave PAW DFT in our DFT code. rev-vdW-DF2 made the structures and vibrations, from starts that learned potentials proposed, and r²SCAN+rVV10, optB88-vdW and RPBE are single points on those structures. optB88-vdW is close kin to rev-vdW-DF2, so their agreement shows little, and RPBE has no dispersion, so it binds large fragments too weakly. A star marks what is adsorbed. Each fragment is alone in its cell on a clean face, where a film that grows is crowded and rough. Energies are electronic, with no zero-point energy unless they say so. The slab is Al66Ti18, with its lowest 48 atoms held, in a cell of 1.40 nm² by 25 Å, with a dipole correction. Its k-mesh is 2×2 shifted for structures and 3×3 shifted for energies, which are extrapolated from a Gaussian smearing of 0.2 eV. Each energy had a search for lower electronic states. rev-vdW-DF2's also tested for a magnet, and the other methods have spin only where it found one. Wavenumbers are with the slab held still, so by the reduced mass the stretch of a bond to one of its atoms is too low, by up to about half where that atom is much the lighter. Reactants and products are each at their lowest found, and apart, from runs that aren't among those timed here. Atoms count as bonded within 1.22 times the sum of their covalent radii plus 0.1 Å, and hollows of different stacking aren't told apart.", "search": "The learned potential PET-MAD began 18 scans and 40 guesses with the bonds half made, and refined the lowest, which it also tried at 24 other places. Another learned potential climbed from 32 copies of the lowest tops. DFT tried 3 of the lowest paths, and a lower one may exist. Moves between sites and conformers are taken to be faster than the step. One calculator jumped between all these structures, which is the likely cause of any warning on its trajectory's energy.", "known_errors": ["Against 15 barriers of small molecules on Ru, Rh, Ir and NiAl, derived from measurements (three are those of functionals that match molecular beams, one of them RPBE), the mean absolute error was 0.41 eV (46% of the mean size) in rev-vdW-DF2, 0.50 (55%) in r²SCAN+rVV10, 0.35 (39%) in optB88-vdW and 0.16 (18%) in RPBE. On average rev-vdW-DF2 put the 7 from the gas 0.56 eV (77%) too low, the 5 splittings on the surface 0.29 eV (31%) too low and the 3 recombinations 0.28 eV (22%) too high. In rev-vdW-DF2, 29 differences between them of over 0.2 eV (0.87 on average) were 58% off, and 86% had the right sign. So rev-vdW-DF2 missed our pass mark (0.2 eV and 25%, with differences under 50% off and 85% right in sign). RPBE met it. Trends between faces are barely tested. No measured case had a halogen, a precursor or a large ligand, or was on Mo or a silicide.", "In all 26 whole reactions that were checked against tabulated enthalpies (of metal halides, carbonyls and RuO₄), all four methods put the way from the gaseous precursor to the film too far uphill, by a mean 1.6 to 1.9 eV a molecule (47% to 57% of the mean size). Their spread doesn't show this error, and how it's shared among the steps is unknown.", "A random 162 steps were searched again on PET-MAD alone, about three times as hard and from another seed. In rev-vdW-DF2 its top was over 0.1 eV lower (about 14% of a typical barrier) in 24, and that much higher in 11. Only 10 of the lower ones were converged saddles that lead to the products, and those were at most 0.5 eV lower.", "As a test of the program alone, VASP made r²SCAN+rVV10 single points on the same structures for 1099 steps of smaller fragments without spin. Its barriers differed from our DFT code's by a mean 0.004 eV (0.6% of their mean size), and by at most 0.03."], "outcome": "The top is a saddle that was converged on DFT's forces, with a negative curvature along its mode. DFT relaxations from its two sides gave the structures before and after it. Those could stop at 0.05 eV/Å, so either may be a shelf and no true minimum.", "top_above_the_reactants_eV": {"rev-vdW-DF2": 0.48, "r²SCAN+rVV10": 0.38, "optB88-vdW": 0.48, "RPBE": 0.39, "range": "0.10 eV, 23% of their mean size (0.10 eV without RPBE)"}, "reaction_energy_eV": {"rev-vdW-DF2": 0.43, "r²SCAN+rVV10": 0.32, "optB88-vdW": 0.45, "RPBE": 0.25, "range": "0.20 eV, 55% of their mean size (0.13 eV without RPBE)", "signs": "agree"}, "rates": {"about": "By transition-state theory, at kT/h over the highest in free energy of the top and the two sides, with no tunnelling, diffusion or count of equivalent paths. Where two fragments meet, a constant is per site, and is to be multiplied by both coverages. The adsorbate's atoms vibrate harmonically on a rigid slab, with imaginary modes and those under 50 cm⁻¹ raised to that, which understates the entropy of what is loosely bound.", "°C": [200, 300, 400], "forward": {"rev-vdW-DF2_zero_point_change_to_the_top_eV": -0.03, "rev-vdW-DF2_prefactor_over_the_top_at_300_°C_per_s": "5.5e+12", "log10_rate_constant_per_s": {"rev-vdW-DF2": [8.0, 8.8, 9.5], "r²SCAN+rVV10": [9.0, 9.7, 10.2], "optB88-vdW": [8.0, 8.8, 9.5], "RPBE": [8.9, 9.6, 10.1], "range": [1.0, 0.9, 0.7], "range_without_RPBE": [1.0, 0.9, 0.7]}}, "backward": {"rev-vdW-DF2_zero_point_change_to_the_top_eV": 0.01, "rev-vdW-DF2_prefactor_over_the_top_at_300_°C_per_s": "1.2e+12", "log10_rate_constant_per_s": {"rev-vdW-DF2": [11.5, 11.6, 11.6], "r²SCAN+rVV10": [11.4, 11.5, 11.6], "optB88-vdW": [11.7, 11.8, 11.8], "RPBE": [10.5, 10.8, 11.0], "range": [1.2, 1.0, 0.8], "range_without_RPBE": [0.3, 0.3, 0.2]}}}, "in_rev-vdW-DF2": {"apart": {"Ti(N(CH3)2)2Cl*": "Ti to 4 Al and 1 Ti; N to 1 Al (×2)", "Ti(N(CH3)2)2*": "Ti to 4 Al and 1 Ti; N to 1 Al (×2)", "Cl*": "Cl to 2 Al"}, "along_the_path": {"before": {"eV_against_the_top_on_the_structures_mesh": -0.36, "parting_Ti1–Cl20_Å": 2.42, "bonded": "Ti to 4 Al and 1 Ti; N to 1 Al (×2); Cl to 1 Al"}, "top": {"eV_against_the_top_on_the_structures_mesh": 0.0, "parting_Ti1–Cl20_Å": 3.39, "bonded": "Ti to 4 Al and 1 Ti; N to 1 Al (×2); Cl to 2 Al"}, "after": {"eV_against_the_top_on_the_structures_mesh": -0.18, "parting_Ti1–Cl20_Å": 4.79, "bonded": "Ti to 4 Al and 1 Ti; N to 1 Al (×2); Cl to 1 Al"}}, "at_the_top": {"bonds_to_the_slab_Å": {"Ti1–Ti(s)": [2.62], "Ti1–Al(s)": [2.82, 2.85, 2.86, 2.89], "N6–Al(s)": [2.01], "N15–Al(s)": [2.02], "Cl20–Al(s)": [2.47, 2.54]}, "own_bonds_Å": {"Ti1–N6": 2.13, "C2–N6": 1.48, "N6–C7": 1.48, "Ti1–N15": 2.11, "C11–N15": 1.48, "N15–C16": 1.48}, "bader_charge_e": -1.31, "bader_charges_e": {"Ti1": 1.09, "C2": 0.29, "N6": -1.36, "C7": 0.29, "C11": 0.3, "N15": -1.36, "C16": 0.27, "Cl20": -0.86}, "work_function_eV": {"clean": 4.3, "with_it": 3.64}, "d_band_centre_of_the_bonded_atoms_when_clean_eV": 1.23, "moment_of_the_cell_μB": 0.89, "largest_move_of_a_slab_atom_Å": 0.19, "wavenumbers_cm-1": "46i 63 74 79 102 107 121 129 157 180 186 191 207 214 220 226 249 264 292 306 379 391 476 487 878 884 1015 1019 1063 1068 1082 1087 1121 1122 1196 1200 1381 1382 1406 1408 1412 1416 1428 1431 1433 1436 1450 1452 2867 2878 2880 2888 2915 2926 2932 2935 2966 2969 3007 3012", "structure_Å": "Ti1 0.00 0.00 1.30; C2 -0.35 -2.56 2.93; H3 0.60 -2.85 2.45; H4 -0.12 -2.10 3.91; H5 -0.93 -3.49 3.11; N6 -1.13 -1.63 2.08; C7 -2.40 -1.34 2.77; H8 -2.21 -0.84 3.74; H9 -3.03 -0.67 2.16; H10 -2.95 -2.27 2.97; C11 0.80 2.55 2.96; H12 -0.01 3.12 2.49; H13 0.42 2.13 3.91; H14 1.62 3.25 3.21; N15 1.29 1.48 2.06; C16 2.44 0.81 2.70; H17 2.16 0.39 3.68; H18 3.28 1.52 2.86; H19 2.82 -0.01 2.06; Cl20 -2.60 2.03 2.09; Ti(s) 0.08 0.00 -1.32; Al(s) 1.51 2.15 0.17; Al(s) -1.32 -2.22 0.16; Al(s) -1.26 2.17 -0.06; Al(s) 1.46 -2.11 -0.03; Al(s) -3.98 2.14 0.04"}}, "doubts": ["Some of these results are doubtful; see the notes after them."], "notes_on_the_results": {"doubts": ["Ti(N(CH3)2)2* has a moment in r²SCAN+rVV10 that differs from rev-vdW-DF2's by over 2 μB, so that energy may include the slab's own magnetism.", "The top has a moment in r²SCAN+rVV10 that differs from rev-vdW-DF2's by over 2 μB, so that energy may include the slab's own magnetism."]}, "run_times": ["a search for a fragment's poses with the learned potential PET-MAD (104 atoms): 744 s on 16 vCPUs (AMD EPYC).", "a search for a step's saddles with the learned potential PET-MAD (104 atoms): 1,752 s on 16 vCPUs (Intel Xeon).", "rev-vdW-DF2 search for a saddle and its ends in our DFT code, with the learned potential PET-MAD choosing the steps, 2 runs (104 atoms): 678 to 985 s each on 16 vCPUs (AMD EPYC, Intel Xeon).", "rev-vdW-DF2 relaxation of a slab in our DFT code (84 atoms): 22 s on 16 vCPUs (AMD EPYC).", "rev-vdW-DF2 single point on a slab in our DFT code, with a search for lower electronic states, 2 runs (84 atoms): 16 to 228 s each on 16 vCPUs (AMD EPYC).", "r²SCAN+rVV10 single point on a slab in our DFT code, with a search for lower electronic states (84 atoms): 87 s on 16 vCPUs (AMD EPYC).", "optB88-vdW single point on a slab in our DFT code, with a search for lower electronic states (84 atoms): 23 s on 16 vCPUs (AMD EPYC).", "RPBE single point on a slab in our DFT code, with a search for lower electronic states (84 atoms): 21 s on 16 vCPUs (AMD EPYC).", "searches for saddles and their ends with a learned potential, and not DFT (104 atoms): 9 s on one shared H100.", "rev-vdW-DF2 single point on a slab in our DFT code, with a search for lower electronic states (104 atoms): 237 s on 32 vCPUs (Intel Xeon).", "r²SCAN+rVV10 single point on a slab in our DFT code, with a search for lower electronic states (104 atoms): 910 s on 32 vCPUs (Intel Xeon).", "optB88-vdW single point on a slab in our DFT code, with a search for lower electronic states (104 atoms): 166 s on 32 vCPUs (Intel Xeon).", "RPBE single point on a slab in our DFT code, with a search for lower electronic states (104 atoms): 108 s on 32 vCPUs (Intel Xeon).", "rev-vdW-DF2 force constants of an adsorbate by finite differences in our DFT code, 4 runs (104 atoms): 549 to 2,244 s each on 16 vCPUs (AMD EPYC, Intel Xeon)."]}